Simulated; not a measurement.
{"formula": "Ca3LaMg8", "space_group": "R3m", "property": "plasma frequency and Fermi velocity", "method": {"name": "r²SCAN", "program": "The DFT code and BoltzTraP2 26.3.1", "known_error": "In our tests on 28 metals, its plasma frequencies missed the measured ones by 13% in the median and were mostly too high, most of all in the magnets Fe and FeSn, at 1.7 and 2.6 times the measured."}, "notes": ["BoltzTraP2 interpolated the bands from 1248 irreducible k-points. The sums over the Fermi surface are at 300 K, without spin–orbit coupling. The plasma frequency is Drude's, unscreened. All electrons are taken to have one mean free path λ, which isn't calculated. Correlations that make electrons heavier are left out."], "values": {"plasma_frequency_eV": 3.14, "rms_fermi_velocity_1e5_m_per_s": 4.13, "resistivity_times_mean_free_path_1e-16_ohm_m2": 21.9, "lowest_plasma_frequency_eV": 3.04, "highest_plasma_frequency_eV": 3.19, "resistivity_times_mean_free_path_along_best_axis_1e-16_ohm_m2": 20.8, "resistivity_times_mean_free_path_along_worst_axis_1e-16_ohm_m2": 24.3}, "structure": {"cell": {"a": 6.213, "c": 30.511}, "sites": [["Ca", "3a", 0, 0, 0], ["Ca", "3a", 0, 0, 0.1253], ["Ca", "3a", 0, 0, 0.4999], ["La", "3a", 0, 0, 0.6243], ["Mg", "3a", 0, 0, 0.3122], ["Mg", "3a", 0, 0, 0.8121], ["Mg", "9b", 0.167, 0.833, 0.3957], ["Mg", "9b", 0.1671, 0.8329, 0.8958]], "relaxed_in": "r²SCAN", "starting_structure": "a calculated one from the Alexandria database"}, "ground_state": {"method": "r²SCAN", "program": "dft", "energy_above_hull_meV_per_atom": 4, "magnetic_order": "none"}, "notes_on_the_results": {"notes": ["The plasma frequency is 3.19 eV in the ab plane and 3.04 along c, with a root mean square of 3.14. On their own k-mesh, these sums have 0.63 states per eV and atom at the Fermi level.", "The resistivity times λ is 20.8 × 10⁻¹⁶ Ω m² in the ab plane and 24.3 along c, with a harmonic mean of 21.9."]}, "run_times": {"this_property": ["r²SCAN single point with band energies, 9 runs (12 atoms, 196 k-points): from 13 s (bands at 35 k-points) to 1.8 min (bands at 1,248 k-points) on 16 vCPUs (AMD EPYC), summing to 5.8 min.", "BoltzTraP2, band interpolation and Boltzmann transport, 5 runs (12 atoms, 8 bands): from 2 s (35 irreducible k-points) to 10 s (1,248 irreducible k-points) on 4 vCPUs (AMD EPYC), summing to 23 s.", "Together these used 94 vCPU-minutes."]}}